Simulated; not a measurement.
{"property": "adsorption energy", "adsorbate": "CH4", "adsorbate_name": "methane", "adsorbate_formula": "CH4", "surface": "bare amorphous Al₂O₃", "series": ["Adsorption of the hydrides of C, N, O and F on bare amorphous Al₂O₃, changing the element", "Adsorption of CH4 on bare Al₂O₃, changing its form and face", "Adsorption of CH4 on amorphous Al₂O₃, changing how the surface is ended"], "definition": "The energy of the slab with one adsorbate, less those of the relaxed clean slab and the free adsorbate, so that a negative one means binding. It has no zero-point, thermal or spin–orbit term.", "method": "Plane-wave PAW DFT, with a dipole correction and Gaussian smearing of 0.01 eV, extrapolated to none. r²SCAN+rVV10 relaxed the slabs at a cutoff of 570 eV with the Γ point. rev-vdW-DF2, RPBE-D3, HSE06-D3 and ωB97M-V are self-consistent single points on those structures, at 510 eV (570 for ωB97M-V). D3 is the dftd3 library's, with zero damping for RPBE and Becke–Johnson damping for HSE06. The free adsorbate is in a box, at Γ. The DFT code's cutoffs are the middle of a smooth edge, and its single points have its search for lower electronic states. The slab's runs have no spin, and that with the adsorbate was tested for a magnetic state.", "slab": "The slab was cut from a glass that the learned potential PET-MAD-S 1.6 quenched from the melt, and that r²SCAN+rVV10 relaxed to zero stress. Its lower part is held, and carries three split water molecules. That potential placed the water, and annealed the slab, and r²SCAN+rVV10 then chose among several forms. Its cell has 36 Al, 57 O and 6 H, and one adsorbate on one side, which is 0.90 per nm².", "search": "The learned potential PET-MAD with D3 proposed poses from 80 starts and 48 further moves. DFT took a few steps in 10 trials, and went on to relax 4. The search was for the whole molecule, and didn't look for its reactions, whose products may lie much lower. Starts were put in contact, so a barrier may lie between the gas and a structure here.", "known_errors": "Against 25 measured energies of small molecules on bare MgO, TiO₂ and ZnO, r²SCAN+rVV10 passed our check. It missed them by 0.12 eV on average (20% of their mean), always binding too strongly, and changes between like cases by 0.08 eV (23%). The other methods' errors in the energies were 9% in rev-vdW-DF2, 17% in RPBE-D3, 24% in HSE06-D3 and 19% in ωB97M-V. None of those faces was a glass, so this case counts as unchecked. In 76 adsorptions of molecules on silicon and, less often, its oxide and nitride, mostly weak ones, the mean differences from our values corrected to CCSD(T) were 8% (0.05 eV) for r²SCAN+rVV10, 10% for rev-vdW-DF2, 12% for ωB97M-V, 15% for RPBE-D3 and 17% for HSE06-D3. In 70 random cases, two searches that were at least as thorough as this one differed by over 0.05 eV in five (by up to 1.2 eV, or about 50%), and in a sixth only one of them found a minimum with the molecule whole. So a lower structure is missed in a few per cent or more. In 25 cases, 1.3 to 2 times the area moved the energy by 0.02 eV on average (1%), and 0.19 at most. In 27 cases on nine crystalline faces, a slab half as thick again moved it by 0.01 eV on average (1%) and 0.08 at most, but on rutile TiO₂(110) the thickness moved it by up to 0.3 eV (12%). ", "notes": ["This is one patch of 1.1 nm² of one glass, whose sites differ from each other and from other patches'."], "adsorption_energy_eV": {"r²SCAN+rVV10": -0.28, "rev-vdW-DF2": -0.22, "RPBE-D3": -0.22, "HSE06-D3": -0.28, "ωB97M-V": -0.27}, "agreement": "The 5 functionals agree on the sign. They span 0.06 eV, or 21% of r²SCAN+rVV10's value.", "in_r²SCAN+rVV10": {"geometry": {"about": "A bond here is a distance within 0.4 Å of the sum of two covalent radii, or 0.3 Å with H.", "binding": "No atom of it is within bonding distance of the surface, and it has no ordinary hydrogen bond.", "pair_that_comes_nearest_to_a_bond_ang": {"adsorbate C to surface Al": 2.7}, "height_of_its_lowest_C_over_the_outermost_O_ang": 1.79, "its_most_changed_bonds_free_and_adsorbed_ang": {"C–H": [[1.087, 1.097], [1.088, 1.094], [1.087, 1.088], [1.088, 1.088]]}, "largest_move_in_the_slab_but_for_H_ang": {"Al": 0.17}, "shortest_distance_to_its_periodic_images_ang": 8.73}, "parts_of_the_energy_eV": {"straining_the_slab": 0.05, "straining_the_adsorbate": 0.02, "joining_the_two_in_those_shapes": -0.35}, "rVV10's_term_within_the_whole_eV": -0.1, "bader_charges_e": {"net_on_the_adsorbate's_atoms": 0.0}, "dipole_of_the_free_adsorbate_debye": 0.0, "shift_of_the_vacuum_level_on_adsorption_eV": -0.42, "vibrations": {"about": "Harmonic and unscaled. The slab is fixed. Modes against the surface are rough, and those under 100 cm⁻¹ aren't listed.", "free_per_cm": [3151, 3149, 3149, 3031, 1561, 1561, 1326, 1325, 1325], "adsorbed_per_cm": [3160, 3116, 3074, 2969, 1585, 1558, 1360, 1344, 1277, 282, 182, 148], "change_of_zero_point_energy_on_adsorption_eV": 0.04}, "structure": {"about": "In Å, from the slab's nearest atom, with z along the outward normal.", "cell_ang": [[10.363, 0.0, 0.0], [-0.074, 10.699, 0.0], [0.0, 0.0, 27.0]], "adsorbate": ["C 0.99 -1.30 2.15", "H 1.41 -0.34 1.82", "H -0.05 -1.46 1.84", "H 1.00 -1.27 3.24", "H 1.61 -2.10 1.78"], "nearest_atoms_of_the_slab": ["Al 0.00 0.00 0.00", "O -1.63 -0.12 0.36", "O 1.15 1.21 -0.18", "O 0.67 -1.34 -0.95", "O -1.70 -2.69 -0.32", "O 2.91 -3.07 -0.87", "Al 2.35 -1.55 -1.35", "O 3.49 -0.23 -0.84", "Al 2.66 1.44 -0.97", "Al -2.68 -1.19 -0.59", "Al -0.52 -2.29 -1.86"]}}, "orbital_levels_from_the_vacuum_eV": {"about": "A thin slab's edges differ from a thick crystal's, and may be those of either face. An empty level within 1.2 eV of the vacuum is left out.", "r²SCAN+rVV10": {"clean_slab_over_the_whole_zone": {"highest_filled": -7.2, "lowest_empty": -2.87}, "free_adsorbate": {"highest_filled": -9.78}, "with_the_adsorbate_on_the_mesh": {"highest_filled": -6.77, "lowest_empty": -2.45, "shares_of_those_on_the_adsorbate": [0.02, 0.01]}}, "HSE06": {"clean_slab_over_the_whole_zone": {"highest_filled": -8.03, "lowest_empty": -2.64}, "free_adsorbate": {"highest_filled": -10.58}, "with_the_adsorbate_on_the_mesh": {"highest_filled": -7.62, "lowest_empty": -2.23, "shares_of_those_on_the_adsorbate": [0.02, 0.01]}}}, "runs_below": "They are those on the slab with its adsorbate, and any that ran out of memory. The references' had like inputs, and are left out with their warnings. The first steps were stopped after six on purpose, which the DFT code can call a failure.", "run_times": ["search for poses with the learned potential PET-MAD-S 1.6.0 and D3 (104 atoms): 1,054 s on 16 vCPUs (AMD EPYC).", "r²SCAN+rVV10 first steps from several poses in the DFT code, 3 runs (104 atoms): 140 to 280 s each on 8 vCPUs (AMD EPYC, Intel Xeon).", "r²SCAN+rVV10 relaxation, 4 runs (104 atoms): 24 to 127 s each on 8 vCPUs (AMD EPYC).", "r²SCAN+rVV10 forces at displaced structures, for vibrations, in the DFT code (104 atoms): 510 s on 8 vCPUs (AMD EPYC).", "r²SCAN+rVV10 single point (104 atoms): 136 s on 8 vCPUs (AMD EPYC).", "rev-vdW-DF2 and RPBE single points (104 atoms): 65 s on 8 vCPUs (Intel Xeon).", "HSE06 single point (104 atoms): 438 s on 8 vCPUs (Intel Xeon).", "ωB97M-V single point (104 atoms): 442 s on 8 vCPUs (AMD EPYC)."]}